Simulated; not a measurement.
{"compound": "Zr(C5H5)(NMe2)2Cl", "formula": "C9H17ClN2Zr", "g_per_mol": 279.9, "ligands_with_charges_guessed_from_their_bond_lengths": {"C5H5": "c1cc[cH-]c1, bound by 5 C in the start", "NMe2": "C[N-]C, bound by 1 N in the start", "Cl": "[Cl-], bound by 1 Cl in the start"}, "crystal": "This packing is hypothetical. The start is the measured structure of Ti(C5H5)(NMe2)2Cl (at 100 K, Chapin et al., 2010, doi:10.1107/S0108270110023176; COD 2017723), with its Ti replaced by Zr. A real crystal of the compound, if there is one, may pack or join in another way, which would probably make it less volatile. As it's used here, it's in P2_1/c and is made of molecules, with 4 C9H17ClN2Zr in a primitive cell.", "method": "Plane-wave PAW DFT in VASP 6.6.1, at 520 eV, without spin–orbit coupling. rev-vdW-DF2 relaxed the crystal, with its cell and in its starting symmetry unless a mode at Γ proved clearly unstable, and the free molecule. r²SCAN-D4, r²SCAN+rVV10 and, in all but the dearest crystals, PBE0-D4 are single points on those structures. The compound is taken to stay this crystal and to evaporate whole: melting, other crystal forms, the loss of a ligand and decomposition weren't calculated, so a value doesn't show that it can be sublimed. Each molecule is in a cube that keeps it over 9 Å from its images, with a dipole correction. The crystal's k-mesh is 2×2×2 for its energies, in a primitive cell of 9.5×11.1×11.8 Å, and repeats over at least 10.5 Å for its relaxation. PBE0's exact exchange is cut off at 7 Å in both phases. No larger or smaller molecule was tried in the vapour. Its vibrations weren't calculated, so it has no vapour pressure, and the crystal's stability is untested.", "known_errors": ["In a check against measurements, rev-vdW-DF2 met our marks for enthalpies and temperatures, but missed our mark for changes between like compounds. They're mostly halides, carbonyls, cyclopentadienyls and β-diketonates, with no amide or alkoxide. Some vibrations, single points and gases' shapes were redone after its first scores.", "On 69 measured crystals the enthalpy's mean error was 13% in rev-vdW-DF2, 13% in r²SCAN-D4, 19% in r²SCAN+rVV10 and 11% in PBE0-D4, with biases of +8%, +3%, +17% and +3%. Part of that is the measurements', as two of one compound differ by 13% on average, in the 39 that have several. In rev-vdW-DF2 the change between 92 like pairs was off by 14 kJ/mol (81% of its mean size), with the right sign in 40 of the 53 changes of 10 kJ/mol or more.", "On 29, the kelvins at which a measured pressure is reached were off by 8%, 12%, 8% and 12%, in that order of methods, and the pressures by a mean 1.0, 1.6, 1.0 and 1.7 powers of ten. For the 16 metal-organics, hypothetical packings included, log10 of the calculated pressure over the measured one averaged +1.2, +1.9, +0.1 and +2.4, and 9 M(acac)3's entropies of sublimation were 12 to 20% too high, which r²SCAN+rVV10's high enthalpies offset.", "Hypothetical packings were off by 24% in 25 enthalpies and 15% in 6 temperatures, in rev-vdW-DF2. The worst temperature, ZrBr4's, was off by -44%.", "A second DFT program, our DFT code, repeated 44 early crystals' static energies on the same structures. It differed by a mean 1.5% in r²SCAN+rVV10, but was always lower in rev-vdW-DF2: by 4 to 7% for compounds with carbon, and by up to 18% for halides.", "In small crystals, 680 eV (six tested) or finer grids (five) moved the static energies by 0.6% at most. Another 3 Å on the least vacuum and the mesh's least repeat (eleven) moved them by up to 0.3%, or 2% in SbI3. A larger cell for the vibrations moved six crystals' entropies by up to 1.6%, and their lowest optical modes by up to 7%, but in 39 whose first cell had forces of over 0.04 eV/Å it moved the entropy by up to 6%, and in 17 of those a low mode by 10 to 58%. ", "For a random 30 early molecules of over 35 atoms, a longer search of the gas's shapes, from another seed, gained at most 0.6 kJ/mol (0.3% of the static energy). "], "spin": {"net_unpaired_electrons": "0", "about": "No other spin of the crystal's own molecule was calculated."}, "sublimation": [{"change": "Zr(C5H5)(NMe2)2Cl, crystal → Zr(C5H5)(NMe2)2Cl, gas", "static_energy_kJ_per_mol": {"rev-vdW-DF2": 98.1, "r²SCAN-D4": 85.4, "r²SCAN+rVV10": 100.1, "PBE0-D4": 84.0, "range": "16.1 kJ/mol, 18% of their mean size"}, "enthalpy_at_298_K_kJ_per_mol_guessed_as_2RT_less": {"rev-vdW-DF2": 93.1, "r²SCAN-D4": 80.5, "r²SCAN+rVV10": 95.1, "PBE0-D4": 79.0, "range": "16.1 kJ/mol, 19% of their mean size"}}], "parts_of_the_first_static_energy_kJ_per_mol": {"parting_the_rigid_molecules_in_rev-vdW-DF2": 104.1, "their_relaxing_in_the_gas_in_rev-vdW-DF2": -6.0, "the_D4_term_of_r²SCAN-D4": 50.0, "the_D4_term_of_PBE0-D4": 83.3}, "in_rev-vdW-DF2": {"mean_bonds_Å": {"relaxed_crystal": {"Zr–Cl": 2.478, "Zr–N": 2.04, "Zr–C": 2.526}, "gas": {"Zr–Cl": 2.432, "Zr–N": 2.046, "Zr–C": 2.538}}, "crystal": {"density_g_per_cm3": 1.537, "short_contacts_between_molecules_Å": {"Cl···H": 2.64, "H···H": 2.12, "C···H": 2.71}, "space_group": "P2_1/c", "hall_symbol": "-P 2ybc", "cell_Å_and_degrees": [9.541, 11.127, 13.168, 90.0, 120.088, 90.0], "fractional_sites": "Zr 0.7355 0.1639 0.0239; Cl 0.6903 0.0341 0.8573; N 0.8710 0.3011 0.0148; N 0.5293 0.2496 0.9937; C 0.8405 0.4293 0.0133; C 0.0336 0.2750 0.0375; C 0.4412 0.2846 0.0522; C 0.8094 0.1602 0.2364; C 0.9547 0.1444 0.2327; C 0.7121 0.0557 0.1873; C 0.9456 0.0317 0.1787; C 0.7954 0.9770 0.1511; C 0.4606 0.3029 0.8768; H 0.8346 0.4732 0.9357; H 0.9372 0.4739 0.0929; H 0.7249 0.4455 0.0107; H 0.0525 0.3120 0.9672; H 0.0557 0.1772 0.0413; H 0.1278 0.3148 0.1219; H 0.3095 0.2671 0.9966; H 0.4552 0.3820 0.0727; H 0.4848 0.2351 0.1348; H 0.7792 0.2381 0.2721; H 0.0537 0.2088 0.2632; H 0.5926 0.0399 0.1766; H 0.0373 0.9943 0.1613; H 0.7495 0.8918 0.1059; H 0.4525 0.4022 0.8791; H 0.3378 0.2678 0.8155; H 0.5365 0.2827 0.8369"}, "gas": {"Zr(C5H5)(NMe2)2Cl": {"search": "The learned potential OrbMol-v2 relaxed 24 shaken starts, with any groups turned, and no other isomer tried. DFT relaxed the shape that it has in the crystal's start, and the potential's lowest. They ended within 0.3 kJ/mol. One ring was then turned halfway to its next atom and it was relaxed again, which gained under 0.3 kJ/mol, if anything.", "ligand_atoms_at_bonding_distance": "Zr has 5 C and 1 Cl and 2 N", "dipole_D": 3.29, "structure_Å": "Zr -0.077 0.035 -0.099; Cl -1.554 0.423 -1.992; N 1.436 1.408 -0.325; N -0.984 0.656 1.616; C 2.219 1.330 -1.546; C 2.027 2.305 0.649; C -1.500 1.996 1.333; C -0.423 -2.330 0.863; C 0.853 -1.866 1.294; C -0.388 -2.467 -0.543; C 1.684 -1.736 0.150; C 0.911 -2.090 -0.988; C -1.345 0.213 2.944; H 3.257 0.983 -1.356; H 2.283 2.318 -2.045; H 1.755 0.638 -2.270; H 3.053 1.987 0.930; H 1.420 2.336 1.565; H 2.106 3.337 0.250; H -1.094 2.744 2.043; H -2.605 2.028 1.385; H -1.216 2.327 0.315; H -1.285 -2.520 1.500; H 1.148 -1.653 2.320; H -1.216 -2.765 -1.181; H 2.720 -1.404 0.145; H 1.248 -2.076 -2.023; H -2.445 0.172 3.073; H -0.953 0.906 3.716; H -0.939 -0.786 3.148"}}}, "run_times": ["r²SCAN single point on a molecule, to choose its spin, in VASP (30 atoms): 61 s on 16 vCPUs (AMD EPYC).", "rev-vdW-DF2 relaxation of a crystal and its cell in VASP (120 atoms): 1,020 s on 16 vCPUs (AMD EPYC).", "single points on a crystal, up to r²SCAN+rVV10, in VASP (120 atoms): 319 s on 16 vCPUs (AMD EPYC).", "single points on a crystal, up to PBE0, in VASP (120 atoms): 6,260 s on 16 vCPUs (AMD EPYC).", "rev-vdW-DF2 single point on a molecule in its crystal's shape, in VASP (30 atoms): 72 s on 16 vCPUs (AMD EPYC).", "a search of a molecule's shapes, with the learned potential OrbMol-v2 (30 atoms): 96 s on 8 vCPUs (AMD EPYC).", "rev-vdW-DF2 relaxation of a molecule in VASP, 3 runs (30 atoms): 531 to 1,530 s each on 16 vCPUs (AMD EPYC, Intel Xeon).", "single points on a molecule, up to r²SCAN+rVV10, in VASP (30 atoms): 296 s on 16 vCPUs (AMD EPYC).", "single points on a molecule, up to PBE0, in VASP (30 atoms): 142 s on 16 vCPUs (AMD EPYC)."]}